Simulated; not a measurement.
{"formula": "Rb6Te2O9", "space_group": "C2/c", "property": "band gap under pressure", "method": {"name": "r²SCAN, from cells of slightly less and more volume with the shape and atoms relaxed, at 0 K", "program": "dft", "known_error": "In our tests of r²SCAN on nine mostly stiff crystals without moments, the gap's dE/d ln V was on average 1.0 eV from the measured one and its dE/dP 7 meV per GPa, though a soft crystal's error per GPa can be many times that."}, "notes": ["The slopes leave out spin–orbit coupling, which can change them.", "The remaining notes are on the crystal's structure and ground state.", "The gap in r²SCAN is typically 20 to 30% too narrow, by our tests."], "caution": "Some of these results are doubtful; see the notes after them.", "structure": {"cell": {"a": 12.056, "b": 12.694, "c": 11.035, "beta": 123.1}, "sites": [["Rb", "8f", 0.1275, 0.1502, 0.4752], ["Rb", "8f", 0.132, 0.3975, 0.0291], ["Rb", "8f", 0.2201, 0.3614, 0.7619], ["Te", "4e", 0, 0.3759, 0.25], ["Te", "4e", 0, 0.8965, 0.25], ["O", "4e", 0, 0.5247, 0.25], ["O", "8f", 0.0998, 0.3786, 0.4584], ["O", "8f", 0.1024, 0.0191, 0.7154], ["O", "8f", 0.1059, 0.1858, 0.9078], ["O", "8f", 0.132, 0.2926, 0.256]], "relaxed_in": "r²SCAN", "starting_structure": "a calculated one from the Materials Project"}, "values": {"gap_slope_with_pressure_meV_per_GPa": 27.1, "gap_slope_with_log_volume_eV": -0.82, "least_direct_gap_slope_with_log_volume_eV": -0.82, "hydrostatic_bulk_modulus_GPa": 30.3}, "ground_state": {"method": "r²SCAN", "program": "dft", "energy_above_hull_meV_per_atom": 0, "band_gap_eV": 1.56, "band_gap_with_spin_orbit_eV": 1.57, "magnetic_order": "none"}, "notes_on_the_results": {"notes": ["With 2% less and more volume (steps of 0.02 in ln V), and the shape and atoms relaxed, the pressure changes by +0.64 and −0.57 GPa, which is a bulk modulus of 30.3 GPa. Each 1% of volume changes a by 0.39%, b by 0.34% and c by 0.34%, and the angles too.", "The r²SCAN gap changes by +17 meV when squeezed and by −16 meV when stretched, so dE/d ln V is −0.82 eV and dE/dP is 27.1 meV per GPa.", "The gap stays direct, so the least direct gap has nearly the same slope.", "A slope of under 1 eV in the volume is within the method's error, so even its sign is unsure."]}, "run_times": {"this_property": ["r²SCAN relaxation in a fixed cell, 7 runs (34 atoms, 60 k-points): from 17 s (3 steps) to 81 s (5 steps) on 16 vCPUs, summing to 5.7 min.", "r²SCAN single point with band energies, 3 runs (34 atoms, bands at 22 k-points): from 9 s (18 k-points) to 23 s (16 k-points) on 16 vCPUs, summing to 42 s.", "Together these used 1.7 vCPU-hours."]}}